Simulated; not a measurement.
{"material": "amorphous Hf₄₉Al₂₉Zr₂₂ oxynitride with 13% N", "family": "amorphous high-κ oxides", "design": {"base": "Hf", "second": "Zr", "second_percent": 22, "third": "Al", "third_percent": 29, "fourth": null, "fourth_percent": 0, "nitrogen": 13}, "nominal_atomic_percent": {"Al": 10.58, "Hf": 17.87, "N": 8.26, "O": 55.27, "Zr": 8.02}, "method": "One cell of this glass, which learned potentials quenched from the melt and DFT then relaxed. One cell's values scatter about the glass's. Springs kept the hot anions from pairing. So fast a quench leaves more disorder than a real glass has, and the composition may really crystallise or unmix. VASP then calculated the cells in r²SCAN+rVV10 at one k-point, without spin. A cell counts as relaxed if no force is over 0.15 eV/Å. A learned potential proposes how the ions follow a strain or a field, and directions in which it slides are pinned. That can leave one cell's modulus a fifth too high. The moduli are Voigt's averages, an upper bound. Neighbours are counted within 1.32 times the cation's usual distance to its three nearest anions, and their means are over the cations. The mean bond length averages each kind of bond's median. The formation energy is from the elements' crystals and molecules, whose runs had their own cutoff and k-meshes, with no correction. The electrons' responses are plain r²SCAN's. The spectrum is of independent electrons on a finer mesh, with the empty bands raised by HSE06's shift. Tauc's line is fitted where α is 30,000 to 200,000 per cm, and no gap is given where it ends well below the cells' lowest transitions. The index is at 633 nm, from ε∞ in a finite field, with that spectrum's dispersion.", "check_against_measurements": {"summary": "Against measurements on dense films and bulk glasses of oxides and oxynitrides, this method's mean error, and its root-mean-square error in a change, were: density 1% low and 5% (45 cases); Young's modulus 18% low and 21% (29 cases); index 1% high and 3% (34 cases); dielectric constant κ 3% low and 37% (76 cases); Tauc gap 13% low and 23% (31 cases, and 1 with no value). Over amorphous materials of all sorts, they were 1% high and 2% for 50 bond lengths, and 1% high and 13% for 53 coordination numbers. No formation energy or thermal conductivity was compared.", "properties": {"density": {"bar": "met", "least_change_taken_as_resolved": "12%"}, "Young's modulus": {"bar": "missed, with an error in a change of 21% (23% among films), against a bar of 11% and 64% for predicting no change", "least_change_taken_as_resolved": "26%"}, "refractive index": {"bar": "missed, with an error in a change of 4.1% among films, against a bar of 3.5% and 19% for predicting no change", "least_change_taken_as_resolved": "7%"}, "dielectric constant κ": {"bar": "missed, with an error in a change of 37% (45% among films), against a bar of 15% and 90% for predicting no change", "least_change_taken_as_resolved": "57%"}, "Tauc gap": {"bar": "missed, with an error in a change of 23%, against a bar of 9% and 39% for predicting no change", "least_change_taken_as_resolved": "26%"}, "mean bond length": {"bar": "missed, with an error in a change of 2.7% among films, against a bar of 2% and 22% for predicting no change", "least_change_taken_as_resolved": "4%"}, "mean coordination number": {"bar": "missed, with an error in a change of 13% (15% among films), against a bar of 10% and 69% for predicting no change", "least_change_taken_as_resolved": "17%"}}}, "atoms_in_the_cell": {"Al": 10, "Hf": 18, "N": 8, "O": 55, "Zr": 8}, "density_g_per_cm3": 7.478, "youngs_modulus_gpa": 166.623, "mean_coordination": 5.972, "mean_bond_length_angstrom": 2.074, "formation_energy_ev_per_atom": -3.302, "static_dielectric_constant": 22.061, "refractive_index": 2.153, "tauc_gap_ev": 4.397, "bulk_modulus_gpa": 132.034, "shear_modulus_gpa": 64.599, "electronic_dielectric_constant": 4.471, "hse06_gap_between_levels_at_gamma_ev": 4.413, "failures": [], "structure_from_the_learned_potential": {"cubic_cell_side_angstrom": 10.515, "positions_angstrom": {"Al": [[5.064, 9.017, 7.167], [1.366, 6.276, 8.864], [4.988, 0.923, 8.957], [7.751, 0.597, 8.454], [9.865, 5.6, 0.286], [3.979, 8.151, 9.403], [4.104, 0.025, 4.856], [4.195, 9.391, 1.717], [6.843, 0.01, 0.909], [4.527, 2.015, 1.325]], "Hf": [[6.55, 2.974, 6.583], [9.164, 2.427, 3.31], [4.701, 6.185, 6.228], [1.684, 0.41, 2.909], [7.795, 2.862, 0.222], [6.892, 7.223, 0.403], [0.338, 3.155, 8.603], [6.296, 7.565, 3.564], [7.648, 5.367, 8.498], [3.837, 6.117, 2.206], [6.447, 4.306, 3.384], [0.277, 4.825, 5.858], [1.157, 8.35, 0.892], [10.034, 0.76, 0.221], [3.403, 3.134, 6.955], [4.819, 4.071, 9.66], [3.296, 3.188, 3.96], [1.554, 3.703, 1.216]], "N": [[4.994, 2.011, 7.485], [8.264, 1.077, 1.42], [7.249, 8.878, 1.706], [0.225, 10.17, 1.779], [1.888, 2.028, 7.759], [7.969, 7.293, 9.087], [6.094, 7.803, 5.703], [4.001, 9.9, 8.703]], "O": [[3.657, 9.327, 6.031], [10.269, 6.684, 5.0], [7.867, 1.372, 6.838], [0.99, 4.629, 10.01], [3.039, 1.462, 5.183], [1.154, 1.895, 10.148], [9.11, 1.988, 9.236], [4.946, 5.812, 4.083], [3.56, 4.703, 0.575], [2.067, 3.845, 5.456], [4.677, 7.447, 7.918], [2.816, 6.745, 5.761], [1.142, 9.877, 4.64], [0.645, 1.846, 3.945], [9.12, 5.476, 7.018], [6.55, 9.935, 7.567], [8.763, 0.554, 4.202], [10.196, 7.876, 2.399], [8.102, 8.501, 4.276], [0.634, 9.66, 9.726], [4.562, 8.066, 2.854], [6.589, 0.878, 9.794], [2.312, 7.276, 2.021], [5.005, 2.965, 2.887], [1.172, 4.884, 7.705], [1.2, 10.148, 7.203], [6.863, 3.431, 8.668], [2.526, 4.649, 2.877], [5.202, 0.365, 1.444], [7.96, 3.751, 2.133], [3.942, 1.961, 10.051], [6.038, 5.622, 9.82], [5.82, 0.213, 4.865], [2.77, 2.119, 2.11], [8.941, 4.446, 9.838], [4.767, 3.71, 5.42], [3.518, 10.234, 3.256], [10.244, 2.878, 6.604], [8.752, 10.045, 9.451], [8.893, 8.738, 6.707], [4.009, 4.789, 7.898], [10.339, 2.596, 1.549], [6.001, 6.043, 1.948], [4.972, 8.2, 0.331], [5.876, 3.077, 0.617], [0.267, 5.196, 1.749], [2.512, 7.295, 9.754], [0.811, 7.525, 7.61], [9.922, 4.205, 4.106], [0.051, 7.03, 10.025], [8.513, 6.285, 1.246], [6.599, 5.22, 6.694], [7.419, 3.075, 4.63], [2.669, 9.791, 0.867], [7.68, 5.971, 4.059]], "Zr": [[9.581, 6.066, 3.097], [1.723, 8.399, 5.988], [8.959, 9.557, 2.717], [7.493, 10.13, 5.643], [9.628, 8.419, 8.606], [8.162, 6.978, 5.915], [0.997, 1.269, 5.963], [2.173, 0.321, 9.004]]}}, "structure_relaxed_by_dft": {"cubic_cell_side_angstrom": 10.494, "positions_angstrom": {"Al": [[5.018, 9.048, 7.117], [1.431, 6.214, 8.837], [4.946, 0.977, 8.958], [7.721, 0.615, 8.457], [9.889, 5.582, 0.272], [3.99, 8.178, 9.361], [4.019, 10.435, 4.764], [4.173, 9.363, 1.657], [6.839, 0.009, 0.934], [4.542, 2.026, 1.396]], "Hf": [[6.446, 3.015, 6.578], [9.138, 2.426, 3.328], [4.71, 6.2, 6.221], [1.621, 0.461, 2.95], [7.795, 2.857, 0.233], [6.901, 7.203, 0.349], [0.294, 3.119, 8.608], [6.326, 7.562, 3.511], [7.673, 5.325, 8.48], [3.861, 6.077, 2.188], [6.475, 4.323, 3.263], [0.26, 4.837, 5.852], [1.178, 8.317, 0.856], [10.022, 0.756, 0.244], [3.194, 3.389, 7.042], [4.868, 3.974, 9.593], [3.296, 3.172, 4.006], [1.612, 3.701, 1.203]], "N": [[4.851, 2.285, 7.673], [8.255, 1.096, 1.441], [7.287, 8.853, 1.718], [0.264, 10.118, 1.766], [1.868, 1.984, 7.752], [7.983, 7.263, 9.01], [6.111, 7.809, 5.678], [4.007, 9.923, 8.615]], "O": [[3.606, 9.231, 5.954], [10.31, 6.7, 4.982], [7.743, 1.421, 6.84], [1.023, 4.633, 9.959], [2.966, 1.375, 5.055], [1.15, 1.889, 10.129], [9.081, 1.946, 9.211], [4.997, 5.789, 4.061], [3.588, 4.642, 0.592], [1.948, 3.715, 5.421], [4.696, 7.475, 7.883], [2.793, 6.645, 5.742], [1.06, 9.835, 4.62], [0.547, 1.837, 3.997], [9.133, 5.464, 7.001], [6.504, 9.957, 7.55], [8.689, 0.573, 4.211], [10.207, 7.84, 2.394], [8.109, 8.484, 4.286], [0.595, 9.624, 9.703], [4.592, 8.047, 2.798], [6.557, 0.904, 9.797], [2.35, 7.244, 1.962], [5.017, 2.936, 2.968], [1.337, 4.774, 7.651], [1.181, 10.051, 7.197], [6.884, 3.414, 8.69], [2.546, 4.639, 2.901], [5.209, 0.361, 1.499], [8.054, 3.801, 2.103], [3.952, 1.972, 10.139], [6.092, 5.573, 9.809], [5.726, 0.211, 4.874], [2.778, 2.119, 2.15], [9.002, 4.404, 9.795], [4.616, 3.78, 5.534], [3.411, 10.123, 3.172], [10.191, 2.87, 6.643], [8.697, 10.01, 9.444], [8.883, 8.765, 6.686], [3.993, 4.954, 7.999], [10.386, 2.541, 1.588], [6.013, 6.039, 1.906], [5.025, 8.231, 0.282], [5.903, 3.114, 0.719], [0.293, 5.153, 1.734], [2.536, 7.296, 9.697], [0.799, 7.407, 7.571], [9.894, 4.214, 4.129], [0.083, 7.009, 9.994], [8.525, 6.281, 1.2], [6.595, 5.206, 6.692], [7.341, 3.118, 4.609], [2.715, 9.724, 0.675], [7.685, 5.972, 4.042]], "Zr": [[9.578, 6.038, 3.071], [1.64, 8.301, 5.928], [8.985, 9.525, 2.749], [7.435, 10.133, 5.633], [9.635, 8.416, 8.574], [8.128, 6.998, 5.919], [0.972, 1.244, 5.982], [2.162, 0.276, 8.995]]}}, "run_times": ["melt and quench on the learned potential PET-MAD-S 1.6 (with VASP's single points, to correct its pressure), 6 runs (96 to 104 atoms): 4,281 to 10,910 s each on 4 vCPUs (AMD EPYC).", "r²SCAN+rVV10 relaxation in VASP, 6 runs (96 to 104 atoms): 202 to 888 s each on 16 vCPUs (AMD EPYC, Intel Xeon).", "r²SCAN response to a field in VASP, 4 runs (96 to 101 atoms): 774 to 2,127 s each on 16 vCPUs (AMD EPYC).", "r²SCAN+rVV10 force constants in VASP, 4 runs (96 to 101 atoms): 532 to 786 s each on 16 vCPUs (AMD EPYC).", "r²SCAN+rVV10 elastic constants in VASP, 6 runs (96 to 104 atoms): 1,009 to 2,522 s each on 16 vCPUs (AMD EPYC).", "HSE06 levels in VASP, 4 runs (96 to 101 atoms): 246 to 270 s each on 16 vCPUs (AMD EPYC).", "r²SCAN optical spectrum in VASP, 4 runs (96 to 101 atoms): 527 to 759 s each on 16 vCPUs (AMD EPYC, Intel Xeon)."]}